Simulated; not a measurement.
{"film": "amorphous InGaZnO₄ of low density (5.24 g/cm³)", "defect": "an oxygen vacancy", "method": "Plane-wave PAW DFT in VASP 6.6.1, with the potentials In_d, Ga_d_GW, Zn, O and H, at 450 eV, in a periodic amorphous cell of about 72 metal atoms, made self-consistent at the one k-point (¼, ¼, ¼). Each run begins with a rough one in PBEsol, which in a charged cell gives a BRMIX warning, as it starts from neutral atoms. Every run is a single point at a structure that r²SCAN relaxed in our DFT code, in a cell that a learned potential had quenched. A defect's structure is a minimum from a search about one site. It needn't be the lowest there, nor its charge the stable one. The cell has one defect for about 100 O, and a uniform background cancels any charge. Its O are matched to the perfect film's by the least movement, which also names any vacant site, and a distance from the defect is from the nearest of that site and its H. r²SCAN and LAK are meta-GGAs, and HSE06 is a screened hybrid. A quadrupole coupling, as NMR sees it, is C_Q = eQV_zz/h, where V_zz is the largest principal value in size of the electric field gradient at the nucleus, with the atoms at rest and no spin. η is that tensor's asymmetry, from 0 to 1, and near 1 the sign of C_Q means little. Q is 2.85783 for ²H, −25.58 for ¹⁷O, 772 for ¹¹⁵In, 107 for ⁷¹Ga and 122 for ⁶⁷Zn, in mb (Pyykkö, Mol. Phys. 116, 1328, 2018), the last good to 8%. The cores are frozen, so their polarisation is left out. The atoms described are any H, any hydroxyl's O, the nearest metal to any H on metal and, where electrons are trapped, the nearby metal or pair of metals whose spheres gain most s electrons in r²SCAN. Beside an H, those must also match the metals that hold the electrons in our DFT code. If that leaves no O or no metal, the most changed one is added, which is that within 4 Å whose 1s level the defect moves most, up or down. In, Ga and Zn count as bonded to O within 2.65, 2.35 and 2.5 Å, and to H within 2.45, 2.2 and 2.25, and H to O within 1.3.", "film's_making": "The film is modelled by 8 cubic, periodic and stoichiometric cells of 168 atoms, with no surface and no hydrogen of their own. A learned potential cooled each from a melt, at 10 K/ps from 1,900 to 700 K, in a swollen box that it then released, which left it less dense, with wider voids. r²SCAN relaxed the cells to zero pressure, though a cube keeps a shear stress of about 1 GPa, and aged them: it put a vacancy (neutral, and +2) or a proton at each O, or a hydride beside each metal atom, relaxed, undid that and relaxed again, and kept any form that was over 0.04 eV lower with no O–O or metal–metal bond. A wider search can still find lower ones. A sputtered or ALD film isn't made so, and its structure may differ.", "known_errors": "Against PySCF's r²SCAN with all electrons in 11 small molecules, the gradients at In, Ga and Zn were on average 10 to 12% too small with the usual potentials, and 2 to 4% with semicore ones, which free the next s and p shells. With either they were about 4% too small at O, and 3% too large at H. In four cells of amorphous InGaZnO₄, semicore potentials raised In's by 10%, Ga's by 9% and Zn's by 4%. No value here is corrected for that. In five defects' cells with the usual potentials, a cutoff of 600 eV or four k-points moved an element's in r²SCAN by under 1% on average. No larger cell was tried, and no second code has repeated a film.", "lab_check": "Against seven measured couplings of Zn, Ga and O in crystalline oxides and hydroxides, r²SCAN's median miss was 20%, which misses our bar of 15%, LAK's 20% and HSE06's 18%. r²SCAN's were 20 to 26% too small at three Ga, 43% at the one Zn, and up to 17% too large at three O. With semicore potentials, which we tried afterwards, its median miss was 18%. We found none at In or H, or in a film.", "series": "Quadrupole couplings: oxygen vacancies in amorphous InGaZnO₄ of low density (5.24 g/cm³)", "cell": {"name": "cell 3, site 140", "atoms_with_no_defect": "In24 Ga24 Zn24 O96", "side_Å": 13.47, "film's_density_g/cm³": 5.24}, "charge": "+2", "metals_about_the_vacant_site_in_the_perfect_film": "Ga2Zn", "atoms_within_4_Å_of_the_defect_or_described_below,_by_their_numbers_in_this_cell,_xyz_in_Å": "the vacant site: 0.00 0.00 0.00; O 133: -0.87 -0.45 1.47; Ga 46: 0.78 -1.33 0.88; Ga 34: -0.68 1.42 1.27; Zn 70: 1.90 1.28 -0.42; O 93: 0.49 2.34 0.25; O 159: 1.17 -1.98 -0.79; O 158: 2.19 -0.07 1.19; Zn 49: 1.07 -1.08 -2.55; O 105: 2.14 0.36 -2.09; O 117: 0.35 1.69 2.85; O 140: -2.37 2.05 1.43; O 144: 0.91 -2.72 2.08; Zn 51: 1.96 0.54 3.12; Ga 40: -2.08 -0.65 3.07", "about_this_form": ["The film doesn't go back once this defect is undone, so its changes include a lasting rearrangement."], "nuclei": [{"nucleus": "¹⁷O of atom 133", "is": "the most changed O within 4 Å", "neighbours_(and_how_many_O_each_metal_has)": "Ga at 1.89 Å (4 O), Ga at 1.96 Å (4 O), Ga at 2.01 Å (4 O)", "from_the_defect_Å": 1.77, "in_the_perfect_film": "Ga at 1.82 Å (4 O), Ga at 1.85 Å (4 O), In at 2.29 Å (5 O)", "moved_from_there_Å": 1.12, "in_the_perfect_film_in_r²SCAN": {"C_Q_MHz": 4.69, "η": 0.28}, "C_Q_MHz": {"r²SCAN": 6.41, "LAK": 6.04, "HSE06": 6.57}, "η": {"r²SCAN": 0.67, "LAK": 0.7, "HSE06": 0.66}}, {"nucleus": "⁷¹Ga of atom 46", "is": "the most changed metal within 4 Å", "neighbours": "O at 1.83, 1.84, 1.92 and 1.96 Å; nearest metal Zn at 3.12 Å", "from_the_defect_Å": 1.78, "in_the_perfect_film": "O at 1.80, 1.85, 1.89 and 1.90 Å; nearest metal Zn at 2.77 Å", "moved_from_there_Å": 0.46, "in_the_perfect_film_in_r²SCAN": {"C_Q_MHz": 19.3, "η": 0.65}, "C_Q_MHz": {"r²SCAN": 16.5, "LAK": 16.5, "HSE06": 17.0}, "η": {"r²SCAN": 0.98, "LAK": 0.99, "HSE06": 0.99}}], "other_atoms_within_4_Å": {"columns": "the atom (and its neighbours), its distance from the defect in Å, C_Q in MHz in the perfect film in r²SCAN, the same here in r²SCAN, LAK and HSE06, and η here in r²SCAN", "rows": ["Ga 34 (4 O) 2.02 -18.3 23.1 23.1 24.0 0.77", "Zn 70 (4 O) 2.32 25.7 -30.9 -31.1 -32.1 0.80", "O 93 (GaZn2, was InZn2) 2.41 3.57 4.47 4.19 4.57 0.50", "O 159 (GaZn2) 2.43 -3.62 -5.08 -4.82 -5.28 0.89", "O 158 (InGaZn2) 2.50 1.56 2.65 2.53 2.72 0.76", "Zn 49 (4 O) 2.97 42.4 42.6 43.3 43.8 0.77", "O 105 (InZn2) 3.01 4.42 3.78 3.33 3.97 0.18", "O 117 (Ga2Zn2) 3.34 2.23 3.74 3.59 3.83 0.27", "O 140 (Ga2Zn) 3.45 -5.70 -5.31 -4.92 -5.55 0.73", "O 144 (InGa2) 3.54 6.12 5.44 5.08 5.66 0.30", "Zn 51 (4 O) 3.72 13.3 -16.2 -16.5 -16.8 0.32", "Ga 40 (4 O) 3.77 -16.1 -18.0 -18.0 -18.7 0.62"]}, "run_times": ["r²SCAN ground state, with core levels and field gradients, in VASP, 2 runs (167 to 168 atoms): 922 to 925 s each on 16 vCPUs (AMD EPYC, Intel Xeon).", "LAK ground state, with core levels and field gradients, in VASP (167 atoms): 774 s on 16 vCPUs (Intel Xeon).", "HSE06 ground state, with core levels and field gradients, in VASP (167 atoms): 4,088 s on 16 vCPUs (AMD EPYC)."]}